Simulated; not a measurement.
{"formula": "ZnInAlO4", "space_group": "Cmcm", "property": "effective masses", "method": {"name": "r²SCAN without spin–orbit coupling or phonons, as the bare bands' conductivity masses, averaged over each edge's carriers at 300 K", "program": "The DFT code and BoltzTraP2 26.3.1", "known_error": "In our tests against HSE06 with spin–orbit coupling, r²SCAN's mean masses were 8% off for the electrons of 12 semiconductors and 13% off for the holes of nine, which were mostly too light."}, "notes": ["A carrier's mass is the harmonic mean over directions.", "The distance to the next band is the least at one k-point, among the states within 0.1 eV of the edge.", "Coordinates of k are in the reciprocal axes of the conventional cell.", "The remaining notes are on the crystal's structure and ground state.", "The gap of an oxide of Zn, Cd, In or tetravalent Sn in r²SCAN is often half the real one."], "values": {"electron_mass_mₑ": 0.29, "electron_masses_by_direction_mₑ": {"along b": 0.28, "along c": 0.29, "along a": 0.3}, "electron_density_of_states_mass_mₑ": 0.29, "effective_density_of_conduction_states_at_300_K_per_cm3": 3.8e+18, "conduction_bottom_at": "Γ", "distance_to_the_next_conduction_band_eV": 3.45, "hole_mass_mₑ": 1.9, "hole_masses_by_direction_mₑ": {"along a": 0.86, "along c": 3.6, "along b": 6.5}, "hole_density_of_states_mass_mₑ": 2.5, "effective_density_of_valence_states_at_300_K_per_cm3": 1e+20, "valence_top_at": "zone-boundary point k = (0, 1, 0)", "distance_to_the_next_valence_band_eV": 0.25}, "structure": {"cell": {"a": 5.771, "b": 8.797, "c": 6.348}, "sites": [["Zn", "4c", 0, 0.3353, 0.25], ["In", "4a", 0, 0, 0], ["Al", "4c", 0, 0.6494, 0.25], ["O", "8f", 0, 0.2409, 0.5213], ["O", "8g", 0.2355, 0.5143, 0.25]], "relaxed_in": "r²SCAN", "starting_structure": "a calculated one from the Alexandria database"}, "ground_state": {"method": "r²SCAN", "program": "dft", "energy_above_hull_meV_per_atom": 92, "magnetic_order": "none"}, "run_times": {"this_property": ["r²SCAN single point with band energies, 2 runs (14 atoms, 60 k-points): 10 s (bands at 69 k-points) and 11 s (bands at 67 k-points) on 4 vCPUs (AMD EPYC).", "r²SCAN single point with band energies, 4 runs (14 atoms, 60 k-points): from 7 s (bands at 250 k-points) to 11 s (bands at 235 k-points) on 16 vCPUs (AMD EPYC), summing to 34 s.", "BoltzTraP2, band interpolation and Boltzmann transport (14 atoms, 3 bands, 581 irreducible k-points): 22 s on 4 vCPUs (AMD EPYC).", "Together these used 12 vCPU-minutes."]}}